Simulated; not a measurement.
{"formula": "Fe2(HPO3)3", "space_group": "P6_3/m", "property": "shifts of the vibrations at Γ with pressure", "method": {"name": "harmonic modes at Γ, from force constants by displacements in r²SCAN+U, in cells with 2% less and more volume, with the shape and atoms relaxed, in the same magnetic order", "program": "The DFT code, with our own scripts for the modes and their slopes", "known_error": "We haven't tested a magnet's slopes against measurement, but in 14 insulators without moments, half of 62 measured slopes, all under 10 cm⁻¹ per GPa, were met within 0.4."}, "notes": ["A Grüneisen parameter is −d ln ν/d ln V, and a slope is that times the frequency over the bulk modulus, both at zero pressure and 0 K.", "In our tests, two codes' Grüneisen parameters differed by up to 0.15 for lines above 170 cm⁻¹, and mostly by up to 0.4 for those from 90 to 150, and none under 90 was compared. For a line near 90 cm⁻¹ that pressure softens fast, they were −5.9 and −4.4.", "Polar modes are taken at their transverse frequencies.", "The remaining notes are on the crystal's structure and ground state.", "In our tests on oxides, the gap in r²SCAN with a U missed measured ones by 0.5 eV on average, and was about as often too wide as too narrow.", "r²SCAN+U can choose the wrong magnetic order, or give one to a crystal that really has none."], "values": {"highest_mode_slope_cm-1_per_GPa": 14.0, "highest_mode_gruneisen_parameter": 0.12, "least_gruneisen_parameter_of_modes_from_50_cm-1": -1.3, "modes": [{"frequency_cm-1": 73, "symmetry": "Bg", "allowed_in": "neither Raman nor infrared", "gruneisen_parameter": -1.3, "slope_cm-1_per_GPa": -4.4, "kinetic_energy_and_motion": "O 69%, Fe 23%; turns HPO₃ groups"}, {"frequency_cm-1": 92, "symmetry": "E2u", "allowed_in": "neither Raman nor infrared", "gruneisen_parameter": 0.6, "slope_cm-1_per_GPa": 2.5, "kinetic_energy_and_motion": "O 65%, Fe 23%"}, {"frequency_cm-1": 97, "symmetry": "E1g", "allowed_in": "Raman", "gruneisen_parameter": 1.4, "slope_cm-1_per_GPa": 5.9, "kinetic_energy_and_motion": "O 66%, Fe 32%; turns HPO₃ groups"}, {"frequency_cm-1": 120, "symmetry": "Bu", "allowed_in": "neither Raman nor infrared", "gruneisen_parameter": 0.9, "slope_cm-1_per_GPa": 5.1, "kinetic_energy_and_motion": "O 63%, P 33%; shifts HPO₃ groups"}, {"frequency_cm-1": 125, "symmetry": "E2u", "allowed_in": "neither Raman nor infrared", "gruneisen_parameter": 0.8, "slope_cm-1_per_GPa": 4.2, "kinetic_energy_and_motion": "O 41%, Fe 40%, P 18%"}, {"frequency_cm-1": 128, "symmetry": "E2g", "allowed_in": "Raman", "gruneisen_parameter": 0.3, "slope_cm-1_per_GPa": 1.6, "kinetic_energy_and_motion": "O 41%, Fe 41%, P 17%"}, {"frequency_cm-1": 131, "symmetry": "E1g", "allowed_in": "Raman", "gruneisen_parameter": 0.1, "slope_cm-1_per_GPa": 0.8, "kinetic_energy_and_motion": "O 42%, Fe 30%, P 28%; shifts HPO₃ groups"}, {"frequency_cm-1": 146, "symmetry": "Ag", "allowed_in": "Raman", "gruneisen_parameter": 1.6, "slope_cm-1_per_GPa": 10.7, "kinetic_energy_and_motion": "O 75%, P 21%"}, {"frequency_cm-1": 185, "symmetry": "E2g", "allowed_in": "Raman", "gruneisen_parameter": 0.58, "slope_cm-1_per_GPa": 4.8, "kinetic_energy_and_motion": "O 58%, P 33%; shifts HPO₃ groups"}, {"frequency_cm-1": 185, "symmetry": "Ag", "allowed_in": "Raman", "gruneisen_parameter": 0.43, "slope_cm-1_per_GPa": 3.5, "kinetic_energy_and_motion": "O 66%, P 25%; shifts HPO₃ groups"}, {"frequency_cm-1": 206, "symmetry": "Au", "allowed_in": "infrared", "gruneisen_parameter": 0.48, "slope_cm-1_per_GPa": 4.4, "kinetic_energy_and_motion": "O 82%, Fe 18%; turns HPO₃ groups"}, {"frequency_cm-1": 208, "symmetry": "Bu", "allowed_in": "neither Raman nor infrared", "gruneisen_parameter": 1.99, "slope_cm-1_per_GPa": 18.5, "kinetic_energy_and_motion": "O 88%; turns HPO₃ groups"}, {"frequency_cm-1": 210, "symmetry": "Bg", "allowed_in": "neither Raman nor infrared", "gruneisen_parameter": 0.16, "slope_cm-1_per_GPa": 1.5, "kinetic_energy_and_motion": "Fe 65%, O 34%"}, {"frequency_cm-1": 211, "symmetry": "E1g", "allowed_in": "Raman", "gruneisen_parameter": 0.49, "slope_cm-1_per_GPa": 4.6, "kinetic_energy_and_motion": "O 92%; turns HPO₃ groups"}, {"frequency_cm-1": 219, "symmetry": "E1u", "allowed_in": "infrared", "gruneisen_parameter": 0.63, "slope_cm-1_per_GPa": 6.2, "kinetic_energy_and_motion": "O 54%, P 26%, Fe 18%; shifts HPO₃ groups"}, {"frequency_cm-1": 229, "symmetry": "Ag", "allowed_in": "Raman", "gruneisen_parameter": 1.14, "slope_cm-1_per_GPa": 11.6, "kinetic_energy_and_motion": "Fe 52%, O 33%"}, {"frequency_cm-1": 230, "symmetry": "Bg", "allowed_in": "neither Raman nor infrared", "gruneisen_parameter": 0.88, "slope_cm-1_per_GPa": 9.0, "kinetic_energy_and_motion": "O 77%, P 23%; shifts HPO₃ groups"}, {"frequency_cm-1": 243, "symmetry": "E2g", "allowed_in": "Raman", "gruneisen_parameter": 0.35, "slope_cm-1_per_GPa": 3.8, "kinetic_energy_and_motion": "O 79%, P 19%"}, {"frequency_cm-1": 245, "symmetry": "Au", "allowed_in": "infrared", "gruneisen_parameter": 1.42, "slope_cm-1_per_GPa": 15.5, "kinetic_energy_and_motion": "O 67%, Fe 30%"}, {"frequency_cm-1": 249, "symmetry": "E2u", "allowed_in": "neither Raman nor infrared", "gruneisen_parameter": 0.4, "slope_cm-1_per_GPa": 4.4, "kinetic_energy_and_motion": "O 89%; turns HPO₃ groups"}, {"frequency_cm-1": 256, "symmetry": "E1u", "allowed_in": "infrared", "gruneisen_parameter": 0.49, "slope_cm-1_per_GPa": 5.5, "kinetic_energy_and_motion": "O 85%; turns HPO₃ groups"}, {"frequency_cm-1": 280, "symmetry": "Bu", "allowed_in": "neither Raman nor infrared", "gruneisen_parameter": -0.05, "slope_cm-1_per_GPa": -0.6, "kinetic_energy_and_motion": "Fe 39%, O 30%, P 30%"}, {"frequency_cm-1": 355, "symmetry": "E1u", "allowed_in": "infrared", "gruneisen_parameter": 0.33, "slope_cm-1_per_GPa": 5.3, "kinetic_energy_and_motion": "O 49%, Fe 35%"}, {"frequency_cm-1": 359, "symmetry": "E2u", "allowed_in": "neither Raman nor infrared", "gruneisen_parameter": 0.87, "slope_cm-1_per_GPa": 14.0, "kinetic_energy_and_motion": "O 64%, Fe 26%; stretches Fe–O"}, {"frequency_cm-1": 368, "symmetry": "E1g", "allowed_in": "Raman", "gruneisen_parameter": 0.63, "slope_cm-1_per_GPa": 10.3, "kinetic_energy_and_motion": "O 53%, Fe 32%; stretches Fe–O"}, {"frequency_cm-1": 371, "symmetry": "Au", "allowed_in": "infrared", "gruneisen_parameter": 0.77, "slope_cm-1_per_GPa": 12.7, "kinetic_energy_and_motion": "O 67%, Fe 21%; turns HPO₃ groups"}, {"frequency_cm-1": 371, "symmetry": "Ag", "allowed_in": "Raman", "gruneisen_parameter": 0.31, "slope_cm-1_per_GPa": 5.1, "kinetic_energy_and_motion": "O 46%, Fe 29%, P 23%"}, {"frequency_cm-1": 381, "symmetry": "E2g", "allowed_in": "Raman", "gruneisen_parameter": 0.37, "slope_cm-1_per_GPa": 6.3, "kinetic_energy_and_motion": "O 46%, Fe 41%"}, {"frequency_cm-1": 394, "symmetry": "Bu", "allowed_in": "neither Raman nor infrared", "gruneisen_parameter": 0.44, "slope_cm-1_per_GPa": 7.8, "kinetic_energy_and_motion": "Fe 47%, O 36%"}, {"frequency_cm-1": 414, "symmetry": "Bg", "allowed_in": "neither Raman nor infrared", "gruneisen_parameter": 0.61, "slope_cm-1_per_GPa": 11.2, "kinetic_energy_and_motion": "O 66%, P 21%; turns HPO₃ groups"}, {"frequency_cm-1": 443, "symmetry": "E1u", "allowed_in": "infrared", "gruneisen_parameter": 0.33, "slope_cm-1_per_GPa": 6.5, "kinetic_energy_and_motion": "O 59%, P 27%; bends HPO₃ groups"}, {"frequency_cm-1": 445, "symmetry": "E2g", "allowed_in": "Raman", "gruneisen_parameter": 0.24, "slope_cm-1_per_GPa": 4.8, "kinetic_energy_and_motion": "O 68%, P 21%; bends HPO₃ groups"}, {"frequency_cm-1": 457, "symmetry": "Bu", "allowed_in": "neither Raman nor infrared", "gruneisen_parameter": 0.14, "slope_cm-1_per_GPa": 2.8, "kinetic_energy_and_motion": "O 71%, P 25%; bends HPO₃ groups"}, {"frequency_cm-1": 469, "symmetry": "Ag", "allowed_in": "Raman", "gruneisen_parameter": 0.12, "slope_cm-1_per_GPa": 2.4, "kinetic_energy_and_motion": "O 63%, P 24%; bends HPO₃ groups"}, {"frequency_cm-1": 494, "symmetry": "E2u", "allowed_in": "neither Raman nor infrared", "gruneisen_parameter": -0.05, "slope_cm-1_per_GPa": -1.1, "kinetic_energy_and_motion": "O 74%, P 15%; bends HPO₃ groups"}, {"frequency_cm-1": 512, "symmetry": "E1g", "allowed_in": "Raman", "gruneisen_parameter": 0.0, "slope_cm-1_per_GPa": 0.0, "kinetic_energy_and_motion": "O 81%; bends HPO₃ groups"}, {"frequency_cm-1": 512, "symmetry": "Au", "allowed_in": "infrared", "gruneisen_parameter": -0.02, "slope_cm-1_per_GPa": -0.3, "kinetic_energy_and_motion": "O 75%, P 21%; bends HPO₃ groups"}, {"frequency_cm-1": 517, "symmetry": "Bg", "allowed_in": "neither Raman nor infrared", "gruneisen_parameter": 0.05, "slope_cm-1_per_GPa": 1.2, "kinetic_energy_and_motion": "O 86%; bends HPO₃ groups"}, {"frequency_cm-1": 538, "symmetry": "E1u", "allowed_in": "infrared", "gruneisen_parameter": 0.21, "slope_cm-1_per_GPa": 5.0, "kinetic_energy_and_motion": "O 61%, P 37%; bends HPO₃ groups"}, {"frequency_cm-1": 544, "symmetry": "E2g", "allowed_in": "Raman", "gruneisen_parameter": 0.19, "slope_cm-1_per_GPa": 4.6, "kinetic_energy_and_motion": "O 55%, P 40%; bends HPO₃ groups"}, {"frequency_cm-1": 557, "symmetry": "Bu", "allowed_in": "neither Raman nor infrared", "gruneisen_parameter": 0.39, "slope_cm-1_per_GPa": 9.7, "kinetic_energy_and_motion": "O 52%, P 44%; bends HPO₃ groups"}, {"frequency_cm-1": 569, "symmetry": "Ag", "allowed_in": "Raman", "gruneisen_parameter": 0.43, "slope_cm-1_per_GPa": 10.9, "kinetic_energy_and_motion": "O 60%, P 38%; bends HPO₃ groups"}, {"frequency_cm-1": 970, "symmetry": "E2g", "allowed_in": "Raman", "gruneisen_parameter": 0.05, "slope_cm-1_per_GPa": 1.9, "kinetic_energy_and_motion": "O 58%, P 35%; stretches P–O"}, {"frequency_cm-1": 981, "symmetry": "E1u", "allowed_in": "infrared", "gruneisen_parameter": 0.03, "slope_cm-1_per_GPa": 1.5, "kinetic_energy_and_motion": "O 63%, P 32%; stretches P–O"}, {"frequency_cm-1": 1001, "symmetry": "E1g", "allowed_in": "Raman", "gruneisen_parameter": -0.06, "slope_cm-1_per_GPa": -2.9, "kinetic_energy_and_motion": "H 78%, P 17%; bends HPO₃ groups"}, {"frequency_cm-1": 1002, "symmetry": "Ag", "allowed_in": "Raman", "gruneisen_parameter": 0.04, "slope_cm-1_per_GPa": 1.9, "kinetic_energy_and_motion": "H 76%, P 17%; bends HPO₃ groups"}, {"frequency_cm-1": 1004, "symmetry": "E2u", "allowed_in": "neither Raman nor infrared", "gruneisen_parameter": -0.03, "slope_cm-1_per_GPa": -1.3, "kinetic_energy_and_motion": "H 80%; bends HPO₃ groups"}, {"frequency_cm-1": 1005, "symmetry": "E1u", "allowed_in": "infrared", "gruneisen_parameter": 0.0, "slope_cm-1_per_GPa": 0.0, "kinetic_energy_and_motion": "H 76%, O 17%; bends HPO₃ groups"}, {"frequency_cm-1": 1007, "symmetry": "E2g", "allowed_in": "Raman", "gruneisen_parameter": 0.0, "slope_cm-1_per_GPa": 0.2, "kinetic_energy_and_motion": "H 76%, O 20%; bends HPO₃ groups"}, {"frequency_cm-1": 1013, "symmetry": "Bu", "allowed_in": "neither Raman nor infrared", "gruneisen_parameter": 0.04, "slope_cm-1_per_GPa": 1.7, "kinetic_energy_and_motion": "H 81%, O 18%; bends HPO₃ groups"}, {"frequency_cm-1": 1014, "symmetry": "Au", "allowed_in": "infrared", "gruneisen_parameter": -0.07, "slope_cm-1_per_GPa": -3.0, "kinetic_energy_and_motion": "H 89%; bends HPO₃ groups"}, {"frequency_cm-1": 1022, "symmetry": "Bg", "allowed_in": "neither Raman nor infrared", "gruneisen_parameter": -0.05, "slope_cm-1_per_GPa": -2.2, "kinetic_energy_and_motion": "H 89%; bends HPO₃ groups"}, {"frequency_cm-1": 1035, "symmetry": "Ag", "allowed_in": "Raman", "gruneisen_parameter": 0.01, "slope_cm-1_per_GPa": 0.4, "kinetic_energy_and_motion": "O 68%, P 23%; stretches P–O antisymmetrically"}, {"frequency_cm-1": 1036, "symmetry": "Bu", "allowed_in": "neither Raman nor infrared", "gruneisen_parameter": 0.02, "slope_cm-1_per_GPa": 0.9, "kinetic_energy_and_motion": "O 76%; stretches P–O"}, {"frequency_cm-1": 1063, "symmetry": "E2g", "allowed_in": "Raman", "gruneisen_parameter": 0.02, "slope_cm-1_per_GPa": 1.2, "kinetic_energy_and_motion": "O 75%, P 16%; stretches P–O"}, {"frequency_cm-1": 1063, "symmetry": "E1u", "allowed_in": "infrared", "gruneisen_parameter": 0.02, "slope_cm-1_per_GPa": 0.8, "kinetic_energy_and_motion": "O 73%, P 16%; stretches P–O"}, {"frequency_cm-1": 1081, "symmetry": "Ag", "allowed_in": "Raman", "gruneisen_parameter": -0.01, "slope_cm-1_per_GPa": -0.4, "kinetic_energy_and_motion": "O 83%; stretches P–O"}, {"frequency_cm-1": 1088, "symmetry": "E1g", "allowed_in": "Raman", "gruneisen_parameter": 0.02, "slope_cm-1_per_GPa": 1.1, "kinetic_energy_and_motion": "O 61%, P 28%; stretches P–O antisymmetrically"}, {"frequency_cm-1": 1090, "symmetry": "E2u", "allowed_in": "neither Raman nor infrared", "gruneisen_parameter": 0.04, "slope_cm-1_per_GPa": 2.1, "kinetic_energy_and_motion": "O 61%, P 30%; stretches P–O antisymmetrically"}, {"frequency_cm-1": 1145, "symmetry": "Au", "allowed_in": "infrared", "gruneisen_parameter": -0.02, "slope_cm-1_per_GPa": -0.9, "kinetic_energy_and_motion": "O 65%, P 34%; stretches P–O antisymmetrically"}, {"frequency_cm-1": 1175, "symmetry": "Bg", "allowed_in": "neither Raman nor infrared", "gruneisen_parameter": 0.03, "slope_cm-1_per_GPa": 1.4, "kinetic_energy_and_motion": "O 61%, P 39%; stretches P–O antisymmetrically"}, {"frequency_cm-1": 1189, "symmetry": "Bu", "allowed_in": "neither Raman nor infrared", "gruneisen_parameter": -0.04, "slope_cm-1_per_GPa": -2.4, "kinetic_energy_and_motion": "O 65%, P 34%; stretches P–O antisymmetrically"}, {"frequency_cm-1": 2513, "symmetry": "E1u", "allowed_in": "infrared", "gruneisen_parameter": 0.12, "slope_cm-1_per_GPa": 13.3, "kinetic_energy_and_motion": "H 97%; stretches P–H"}, {"frequency_cm-1": 2513, "symmetry": "E2g", "allowed_in": "Raman", "gruneisen_parameter": 0.12, "slope_cm-1_per_GPa": 13.5, "kinetic_energy_and_motion": "H 97%; stretches P–H"}, {"frequency_cm-1": 2516, "symmetry": "Bu", "allowed_in": "neither Raman nor infrared", "gruneisen_parameter": 0.13, "slope_cm-1_per_GPa": 14.7, "kinetic_energy_and_motion": "H 97%; stretches P–H"}, {"frequency_cm-1": 2519, "symmetry": "Ag", "allowed_in": "Raman", "gruneisen_parameter": 0.12, "slope_cm-1_per_GPa": 14.0, "kinetic_energy_and_motion": "H 97%; stretches P–H"}], "bulk_modulus_GPa": 22, "percent_change_of_axes_for_1_percent_of_volume": {"a": 0.46, "c": 0.08}}, "structure": {"cell": {"a": 8.055, "c": 7.4}, "sites": [["Fe", "4f", "1/3", "2/3", 0.0483], ["H", "6h", 0.0244, 0.1824, 0.25], ["P", "6h", 0.3554, 0.0465, 0.25], ["O", "6h", 0.1282, 0.5139, 0.25], ["O", "12i", 0.1632, 0.7308, 0.5779]], "relaxed_in": "r²SCAN+U (U = 2.5 eV on Fe)", "starting_structure": "a measured one from the Crystallography Open Database"}, "ground_state": {"method": "r²SCAN+U", "program": "dft", "energy_above_hull_meV_per_atom": 65, "magnetic_order": "antiferromagnetic"}, "notes_on_the_results": {"notes": ["A separate calculation of its harmonic spectrum, by frozen waves, found no imaginary mode at its own wavevectors."]}, "run_times": {"this_property": ["r²SCAN+U relaxation in a fixed cell, 5 runs (34 atoms, 5×5×5 k-mesh, spin-polarised): from 30 s (2 steps) to 57 s (6 steps) on 16 vCPUs (AMD EPYC), summing to 3.9 min.", "r²SCAN+U finite-difference Γ-point phonons with their ground state, 3 runs (34 atoms, 3×3×3 k-mesh, spin-polarised): 8.7 to 12 min each on 16 vCPUs (Intel Xeon), summing to 30 min.", "Together these used 9.0 vCPU-hours."]}}